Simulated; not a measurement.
{"material": "amorphous Hf₀.₆Ti₀.₄O₂ on monolayer MoSe₂", "family": "amorphous insulators on monolayer channels", "design": {"channel": "MoSe2", "host": "Hf", "guest": "Ti", "share": 0.4, "nitrogen": 0}, "what": "one cell of amorphous Hf₀.₆Ti₀.₄O₂", "formula": "Hf21Ti14O70", "method": "Quenched from the melt with the learned potential PET-MAD, which also gave the vibrations, and relaxed with its cell in r²SCAN (our DFT code). The gap with vibrations is from one snapshot, so its difference from the gap at rest is noisy. A gap is at Γ. It passes over one filled level for every 20 anions, and up to as many empty ones that are spread over fewer than ten atoms. The optical permittivity is from r²SCAN in VASP.", "check_against_measurements": {"summary": "This method failed its check, against 20 barriers for holes by photoemission on MoS₂ and WS₂ of one or more layers. A change of insulator was 1.31 eV off (root mean square), where 0.5 was allowed and predicting no change gives 1.28. The values were 1.0 eV off, and the worst, one each of TiO₂ and ZnO, 2.5 eV. Three changes of channel on silica were 0.95 eV off, against 0.57. Six conduction edges by internal photoemission were from 0.4 eV too low to 1.4 eV too high. These figures are from before hydrogen was tethered to the anions in the melt. The channel's gap, which the barrier for electrons subtracts, is unchecked, as are the density, the permittivity and the bonds.", "properties": {}}, "caveats": ["By our own rule, a cell is partly crystallised if its cations' strongest Bragg peak is over half a perfect crystal's. Glassy ones have 0.15 to 0.4 of it, and some lie between.", "The hybrid's gaps of these glasses can miss those of real films by about 2 eV either way. Silica's is 9.9 eV against a measured 8.9 (Afanas'ev and Stesmans, 2000)."], "quench_ps": 13.8, "partly_crystallised": false, "density_g_cm3": 6.962, "optical_permittivity_zz": 4.554, "gap_ev": {"r2scan": 3.625, "hse06": 4.744, "dielectric_dependent_pbe0": 5.216, "dielectric_dependent_pbe0_with_vibrations": 4.905}, "cations": {"Hf": {"anions_around": 6.667, "median_bond_angstrom": 2.13}, "Ti": {"anions_around": 5.429, "median_bond_angstrom": 1.936}}, "largest_force_left_ev_angstrom": 0.024, "structure_from_learned_potential": {"lattice_angstrom": [[10.964, 0.0, 0.0], [0.0, 10.964, 0.0], [0.0, 0.0, 10.964]], "sites_fractional": [["O", 0.0503, 0.6117, 0.475], ["Hf", 0.2851, 0.1316, 0.147], ["Ti", 0.595, 0.6303, 0.8948], ["O", 0.4271, 0.4428, 0.5994], ["Hf", 0.9881, 0.0061, 0.4534], ["Hf", 0.1602, 0.2372, 0.6946], ["O", 0.9646, 0.6028, 0.2362], ["O", 0.6016, 0.0478, 0.378], ["O", 0.6395, 0.0465, 0.9686], ["O", 0.8249, 0.0949, 0.4307], ["O", 0.7258, 0.5414, 0.9671], ["O", 0.9958, 0.8726, 0.314], ["O", 0.916, 0.9484, 0.6139], ["Ti", 0.464, 0.2854, 0.5697], ["O", 0.8211, 0.6816, 0.5203], ["Ti", 0.8151, 0.4871, 0.8084], ["Hf", 0.8672, 0.5111, 0.0928], ["Ti", 0.0778, 0.0316, 0.0122], ["Hf", 0.6247, 0.7032, 0.1886], ["Hf", 0.2941, 0.0208, 0.5435], ["O", 0.7083, 0.2604, 0.2623], ["O", 0.9089, 0.4951, 0.6715], ["O", 0.0677, 0.1899, 0.0558], ["O", 0.9773, 0.8812, 0.0494], ["O", 0.6259, 0.2223, 0.6052], ["Hf", 0.3084, 0.6869, 0.0655], ["Ti", 0.9175, 0.2569, 0.9963], ["O", 0.3681, 0.791, 0.2313], ["O", 0.4582, 0.2643, 0.7508], ["Ti", 0.4147, 0.575, 0.6913], ["O", 0.7356, 0.6428, 0.7664], ["O", 0.331, 0.5085, 0.0064], ["O", 0.4644, 0.0918, 0.1523], ["O", 0.4789, 0.0332, 0.5889], ["O", 0.3188, 0.2837, 0.0412], ["Ti", 0.8955, 0.5361, 0.513], ["O", 0.1426, 0.7408, 0.175], ["Hf", 0.3607, 0.4115, 0.1657], ["Ti", 0.4291, 0.6957, 0.3917], ["O", 0.7882, 0.4411, 0.4315], ["O", 0.8577, 0.8701, 0.842], ["O", 0.2913, 0.8521, 0.6655], ["O", 0.1152, 0.1121, 0.5285], ["Ti", 0.1223, 0.5779, 0.3137], ["Hf", 0.0233, 0.7704, 0.8877], ["O", 0.157, 0.9904, 0.1644], ["O", 0.5253, 0.2633, 0.954], ["O", 0.7128, 0.3746, 0.7693], ["O", 0.5783, 0.7832, 0.3448], ["Hf", 0.786, 0.9289, 0.0231], ["O", 0.2447, 0.063, 0.9695], ["O", 0.0183, 0.1606, 0.326], ["O", 0.5157, 0.3276, 0.4183], ["O", 0.536, 0.365, 0.167], ["O", 0.2762, 0.2765, 0.2673], ["Hf", 0.4903, 0.9497, 0.2889], ["O", 0.374, 0.8608, 0.0034], ["Hf", 0.4867, 0.8482, 0.6403], ["Ti", 0.385, 0.3571, 0.8908], ["O", 0.9264, 0.412, 0.928], ["O", 0.2029, 0.7493, 0.9169], ["O", 0.4954, 0.715, 0.7761], ["Hf", 0.6359, 0.4215, 0.3272], ["O", 0.2549, 0.6068, 0.6827], ["O", 0.9001, 0.33, 0.1491], ["O", 0.6691, 0.8799, 0.6147], ["O", 0.4724, 0.6736, 0.5536], ["O", 0.1502, 0.893, 0.482], ["O", 0.2543, 0.0753, 0.7179], ["O", 0.4662, 0.9498, 0.81], ["Hf", 0.1522, 0.2662, 0.4112], ["Ti", 0.5308, 0.911, 0.9643], ["Hf", 0.6325, 0.2191, 0.8055], ["O", 0.3085, 0.0309, 0.3277], ["O", 0.7254, 0.5473, 0.2058], ["O", 0.488, 0.5006, 0.8367], ["O", 0.7582, 0.0887, 0.7374], ["O", 0.9587, 0.6468, 0.0033], ["O", 0.0956, 0.423, 0.3296], ["O", 0.9034, 0.0728, 0.9481], ["O", 0.012, 0.7345, 0.7048], ["O", 0.5086, 0.658, 0.0493], ["O", 0.7972, 0.7807, 0.1516], ["Hf", 0.1589, 0.7205, 0.5849], ["Hf", 0.6142, 0.2026, 0.1005], ["Hf", 0.2081, 0.8662, 0.3011], ["Ti", 0.9665, 0.7691, 0.1843], ["O", 0.8064, 0.0674, 0.1636], ["O", 0.7495, 0.2486, 0.9773], ["O", 0.0838, 0.9491, 0.8483], ["O", 0.655, 0.8052, 0.9349], ["O", 0.1068, 0.3491, 0.563], ["O", 0.248, 0.6885, 0.4109], ["Hf", 0.2794, 0.9295, 0.8453], ["Hf", 0.8165, 0.78, 0.6698], ["O", 0.5931, 0.8905, 0.1383], ["O", 0.0007, 0.1826, 0.7647], ["Hf", 0.6702, 0.0607, 0.5426], ["O", 0.5053, 0.5699, 0.3038], ["Ti", 0.8522, 0.1773, 0.2728], ["Ti", 0.9135, 0.0414, 0.7725], ["O", 0.3103, 0.2159, 0.5269], ["O", 0.2663, 0.5591, 0.218], ["O", 0.4017, 0.8704, 0.4547], ["O", 0.2437, 0.3464, 0.8104]]}, "structure_after_r2scan": {"lattice_angstrom": [[11.038, -0.042, -0.082], [-0.042, 11.025, 0.082], [-0.082, 0.082, 10.857]], "sites_fractional": [["O", 0.0517, 0.6111, 0.4752], ["Hf", 0.2871, 0.1318, 0.1473], ["Ti", 0.5945, 0.6288, 0.8951], ["O", 0.4077, 0.4417, 0.6003], ["Hf", 0.9894, 0.0047, 0.4526], ["Hf", 0.1643, 0.234, 0.6942], ["O", 0.9645, 0.602, 0.2387], ["O", 0.5993, 0.0509, 0.3763], ["O", 0.6395, 0.0426, 0.9662], ["O", 0.8239, 0.0892, 0.4322], ["O", 0.727, 0.5388, 0.9654], ["O", 0.9977, 0.8712, 0.3149], ["O", 0.9171, 0.9482, 0.6142], ["Ti", 0.4605, 0.2894, 0.5673], ["O", 0.8233, 0.6888, 0.5153], ["Ti", 0.8116, 0.488, 0.8065], ["Hf", 0.8671, 0.5109, 0.093], ["Ti", 0.0785, 0.0327, 0.011], ["Hf", 0.6269, 0.7058, 0.1913], ["Hf", 0.296, 0.02, 0.543], ["O", 0.7072, 0.2609, 0.2653], ["O", 0.9069, 0.5007, 0.671], ["O", 0.0684, 0.1911, 0.0519], ["O", 0.9782, 0.8819, 0.0502], ["O", 0.6207, 0.2219, 0.6001], ["Hf", 0.3096, 0.6862, 0.0685], ["Ti", 0.9156, 0.2572, 0.9992], ["O", 0.3664, 0.7905, 0.2329], ["O", 0.4598, 0.2666, 0.7479], ["Ti", 0.4107, 0.573, 0.6911], ["O", 0.7321, 0.644, 0.7645], ["O", 0.3325, 0.51, 0.0105], ["O", 0.4646, 0.0911, 0.1509], ["O", 0.4795, 0.0293, 0.5887], ["O", 0.3232, 0.2852, 0.0429], ["Ti", 0.8944, 0.5431, 0.5106], ["O", 0.1422, 0.7379, 0.1779], ["Hf", 0.3635, 0.4118, 0.17], ["Ti", 0.4282, 0.6931, 0.3898], ["O", 0.7888, 0.4443, 0.4313], ["O", 0.8582, 0.8708, 0.8407], ["O", 0.2919, 0.8517, 0.6671], ["O", 0.1182, 0.1095, 0.5262], ["Ti", 0.1254, 0.579, 0.3148], ["Hf", 0.0239, 0.772, 0.8892], ["O", 0.1569, 0.9908, 0.1645], ["O", 0.5257, 0.2579, 0.9519], ["O", 0.7086, 0.3767, 0.7648], ["O", 0.5764, 0.783, 0.3477], ["Hf", 0.7872, 0.9298, 0.0202], ["O", 0.2448, 0.0637, 0.9696], ["O", 0.0135, 0.1605, 0.3261], ["O", 0.5107, 0.3448, 0.4178], ["O", 0.5376, 0.3638, 0.164], ["O", 0.2758, 0.2746, 0.2672], ["Hf", 0.4902, 0.9486, 0.2892], ["O", 0.3751, 0.8606, 0.0054], ["Hf", 0.4861, 0.8456, 0.6405], ["Ti", 0.3875, 0.3559, 0.892], ["O", 0.9228, 0.4115, 0.9276], ["O", 0.2016, 0.7503, 0.9204], ["O", 0.4945, 0.7136, 0.7792], ["Hf", 0.6389, 0.4236, 0.3229], ["O", 0.2535, 0.6096, 0.6893], ["O", 0.899, 0.3296, 0.1503], ["O", 0.6679, 0.8797, 0.6164], ["O", 0.4719, 0.6713, 0.5553], ["O", 0.1512, 0.8927, 0.483], ["O", 0.2585, 0.0743, 0.7178], ["O", 0.4655, 0.9461, 0.8098], ["Hf", 0.1507, 0.2659, 0.4081], ["Ti", 0.5327, 0.9056, 0.9644], ["Hf", 0.6329, 0.2191, 0.8032], ["O", 0.3105, 0.0285, 0.3266], ["O", 0.727, 0.5496, 0.2039], ["O", 0.4891, 0.499, 0.8373], ["O", 0.7594, 0.0926, 0.733], ["O", 0.9554, 0.6488, 0.0047], ["O", 0.0991, 0.4239, 0.3263], ["O", 0.9035, 0.0725, 0.9465], ["O", 0.012, 0.7355, 0.7056], ["O", 0.5109, 0.6603, 0.0495], ["O", 0.7981, 0.7849, 0.1547], ["Hf", 0.1581, 0.7215, 0.5877], ["Hf", 0.6144, 0.1998, 0.1008], ["Hf", 0.2085, 0.8653, 0.302], ["Ti", 0.9654, 0.768, 0.1856], ["O", 0.8009, 0.0694, 0.1623], ["O", 0.7481, 0.2456, 0.9758], ["O", 0.0843, 0.9498, 0.8484], ["O", 0.6591, 0.8038, 0.9382], ["O", 0.1109, 0.3456, 0.5614], ["O", 0.2481, 0.6888, 0.4151], ["Hf", 0.2799, 0.9298, 0.847], ["Hf", 0.8155, 0.7806, 0.6693], ["O", 0.5916, 0.8894, 0.1404], ["O", 0.0053, 0.1786, 0.7599], ["Hf", 0.6675, 0.0609, 0.5438], ["O", 0.5102, 0.5731, 0.3006], ["Ti", 0.8471, 0.1745, 0.2764], ["Ti", 0.9135, 0.0417, 0.7697], ["O", 0.3118, 0.2141, 0.5225], ["O", 0.2733, 0.5604, 0.2247], ["O", 0.4017, 0.8673, 0.4544], ["O", 0.2462, 0.344, 0.811]]}, "run_times": ["r²SCAN and HSE06 on the channel in our DFT code, 2 runs (3 to 12 atoms): 10 to 58 s each on 16 vCPUs (AMD EPYC).", "melt, quench and vibrations of the glass with PET-MAD, 6 runs (105 atoms): 1,919 to 3,175 s each on 4 vCPUs (AMD EPYC).", "r²SCAN relaxation of the glass in our DFT code, 6 runs (105 atoms): 136 to 359 s each on 16 vCPUs (AMD EPYC).", "levels of the glass in our DFT code, once with HSE06 and twice with dielectric-dependent PBE0, 6 runs (105 atoms): 445 to 846 s each on 16 vCPUs (AMD EPYC, Intel Xeon).", "melt and quench of the film with PET-MAD, 16 runs (132 atoms): 1,866 to 3,560 s each on 4 vCPUs (AMD EPYC).", "relaxation of the sheet on the film with PET-MAD and D3, 16 runs (168 atoms): 516 to 724 s each on 4 vCPUs (AMD EPYC).", "r²SCAN+rVV10 relaxation of the stack in our DFT code, 16 runs (168 atoms): 108 to 250 s each on 16 vCPUs (AMD EPYC, Intel Xeon)."]}